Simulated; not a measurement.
{"material": "amorphous SiO₂/largely crystalline HfO₂ with an oxide layer of 75% Ag and 25% Mo", "family": "dipole layers between amorphous silica and largely crystalline hafnia", "design": {"dopant": "Mo", "codopant": "Ag", "share": 75}, "added_cations_1e14_per_cm2": {"Ag": 5.44, "Mo": 1.81}, "method": "Learned potentials made this structure. NEP89 quenched the two films, and PET-MAD relaxed them, and then, with every mass set to 25 u, melted the middle of the stack at 5000 K, held it at 3200 K for 4.5 ps, cooled it to 1400 K in 9 ps and then to 100 K, and relaxed it. r²SCAN at 500 eV (PAW, Γ point, dipole correction) then relaxed it for up to 12 steps, towards 0.12 eV/Å. Atoms tagged 0 stayed where the potentials put them, and those tagged 2 moved as one body. The undoped stacks' and crystalline oxides' values were calculated beforehand in the DFT code, with the same PAW files. A threshold shift is the vacuum step of a blank, which is the same stack with a layer of HfO₂, less this stack's.", "check_against_measurements": "This method missed its check: for six elements, differences between mean shifts were 0.32 V off, where 0.25 was allowed and predicting no change gives 0.44. That supports a large change's direction, and not its size. The other quantities are unchecked. No measured shift was compared for Ag. No measured shift was compared for Mo.", "limits": "There is no silicon channel, gate metal or fixed charge, and the layer was put at the interface by hand. The potentials have no explicit long-range electrostatics. PET-MAD's energies favour large dipoles more than r²SCAN's do, so it probably exaggerates differences between layers. The slab's free faces can set its gap. The melt's height is fixed by an assumed volume for each oxide, which the added thickness mostly repeats.", "note": "This is one small glass. Its step scatters from glass to glass by 0.6 to 1.2 V, depending on the layer, so only the mean of many is a prediction. A state's shares are as the DFT code divides it among the atoms, and another division would give other shares.", "zero_of_the_shifts": "The blank only adds HfO₂ to HfO₂, which should shift nothing, yet its vacuum step lies 0.26 ± 0.05 V from that of the stack with no layer, for an unknown cause. So the zero of these shifts is unsure by about that much, and those from the blank were mostly more negative than the measured ones.", "threshold_shift_of_all_cells_V": {"mean": -0.892, "standard_error": 0.084, "cells": 124, "mean_from_the_stack_with_no_layer": -0.617}, "r2SCAN": {"vacuum_step_hafnia_less_silica_eV": -0.574, "slab_gap_eV": 1.827, "highest_filled_state_shares": {"Si": 0.0, "O": 0.44, "Hf": 0.04, "Ag": 0.51, "Mo": 0.01}, "lowest_empty_state_shares": {"Si": 0.01, "O": 0.38, "Hf": 0.03, "Ag": 0.03, "Mo": 0.56}, "threshold_shift_V": -1.731, "largest_force_left_eV_per_angstrom": 0.601, "dopants": {"Ag": {"effective_coordination_number": 2.83, "oxygen_bond_angstrom": 2.247, "share_of_its_oxygens_on_Si": 0.47, "share_of_its_oxygens_on_Hf": 0.4}, "Mo": {"effective_coordination_number": 4.13, "oxygen_bond_angstrom": 1.809, "share_of_its_oxygens_on_Si": 0.22, "share_of_its_oxygens_on_Hf": 0.56}}, "Si_O_Si_bridges": 44, "oxygens_on_one_Si": 9, "O_O_bonds": 0}, "structure_from_the_learned_potentials": {"cell_angstrom": [10.5, 10.5, 29.0], "elements": "Si O Si Si Si O O Si O O Si O O O O O Si O Si O O O O Si O Si Si O O O O Si O O O Si Si Si O O O Si Si Si Si O Si O O O O O O Si O O Si O O O O O O O O O Si O O Si O O Hf Hf O O O O Hf O Hf O O O O O O O Hf O O O O Hf Hf O O O Hf Hf O O Hf Hf O O O Hf O O O O O O O Hf Hf O Hf O O O O O O O O Hf O Hf O Hf Hf O O Hf O Hf O Hf O Hf Hf O Ag O Ag O Ag O Mo Mo O O O Ag Ag O Ag O O", "tags": "00010100000110000111010101100011010000111011011010101100001101001110101121222121112211121121222212212221221122112221221111221112121121122122111111111111111111111", "positions_angstrom": [[4.517, 4.554, 6.129], [3.075, 4.313, 6.823], [4.161, 9.939, 6.146], [7.661, 0.074, 11.998], [8.043, 7.101, 6.212], [4.11, 0.354, 10.176], [4.951, 3.144, 5.473], [3.866, 0.668, 8.627], [1.1, 3.578, 8.489], [8.564, 9.489, 8.578], [5.426, 1.963, 6.49], [10.216, 0.102, 10.573], [8.055, 3.49, 12.803], [9.339, 2.092, 8.217], [1.422, 2.11, 6.382], [8.844, 5.83, 5.615], [1.598, 0.598, 6.963], [3.638, 9.865, 12.54], [2.922, 10.31, 11.176], [8.01, 9.307, 11.029], [9.036, 8.365, 6.274], [7.284, 6.445, 11.904], [6.899, 2.22, 7.055], [9.851, 9.158, 13.542], [2.257, 0.732, 8.441], [5.76, 6.574, 11.234], [9.271, 9.403, 10.028], [7.51, 6.721, 7.71], [4.508, 1.939, 7.844], [8.569, 0.456, 6.321], [1.486, 6.383, 10.946], [0.95, 7.871, 11.091], [5.689, 4.797, 7.236], [6.935, 6.079, 14.506], [2.621, 10.382, 5.927], [6.006, 6.187, 8.008], [9.541, 4.578, 6.331], [8.461, 1.982, 6.836], [5.287, 8.115, 11.397], [5.836, 6.162, 9.62], [10.205, 8.061, 9.967], [9.264, 9.726, 7.11], [7.998, 6.626, 13.432], [5.059, 8.246, 15.554], [1.624, 3.633, 6.936], [9.386, 5.736, 13.56], [0.475, 0.794, 11.878], [5.227, 0.574, 5.675], [6.125, 10.457, 12.427], [0.638, 4.596, 6.072], [8.492, 8.12, 13.695], [5.017, 7.252, 7.288], [0.535, 10.37, 13.178], [5.106, 9.22, 12.587], [9.304, 4.631, 7.965], [4.519, 5.859, 5.138], [5.155, 7.275, 5.661], [0.322, 10.137, 7.155], [8.653, 10.456, 13.279], [0.076, 1.075, 16.281], [6.736, 7.377, 5.277], [10.362, 9.019, 15.156], [4.384, 8.617, 5.24], [4.37, 9.854, 7.786], [8.96, 9.604, 17.541], [9.391, 3.649, 10.336], [8.826, 2.744, 11.656], [8.979, 3.137, 5.814], [5.272, 8.496, 13.985], [10.008, 3.449, 8.85], [1.982, 1.102, 11.385], [0.15, 8.108, 12.483], [3.695, 2.876, 22.342], [1.847, 6.642, 19.759], [8.938, 1.465, 21.856], [3.697, 1.504, 23.816], [1.948, 3.994, 22.039], [0.182, 0.364, 19.369], [0.196, 2.879, 22.337], [7.276, 5.353, 20.026], [5.464, 6.215, 19.753], [2.02, 2.71, 18.279], [5.444, 1.465, 21.856], [3.693, 6.763, 23.787], [3.365, 4.274, 16.553], [7.154, 2.454, 20.268], [3.929, 9.107, 16.258], [1.95, 9.25, 22.028], [2.682, 6.006, 16.226], [3.637, 5.244, 19.621], [7.196, 4.324, 23.86], [0.125, 5.351, 19.422], [3.692, 4.321, 23.862], [0.199, 8.134, 22.308], [5.444, 5.472, 23.425], [8.944, 3.991, 22.045], [3.38, 0.065, 19.512], [3.702, 9.56, 23.846], [8.948, 0.209, 23.433], [8.962, 1.375, 19.749], [5.444, 3.992, 22.05], [0.198, 4.324, 23.854], [7.198, 8.13, 22.312], [3.976, 3.645, 18.34], [0.195, 6.764, 23.78], [5.441, 6.719, 21.834], [3.787, 2.543, 20.205], [7.113, 8.925, 18.343], [5.453, 9.248, 22.031], [1.948, 6.723, 21.829], [9.176, 2.569, 18.092], [2.455, 7.116, 17.879], [7.193, 1.506, 23.817], [0.2, 9.561, 23.846], [0.198, 1.505, 23.807], [8.855, 6.511, 19.751], [3.7, 8.131, 22.309], [7.193, 6.764, 23.788], [6.785, 6.214, 16.539], [3.508, 7.885, 20.162], [1.589, 9.525, 17.511], [7.314, 7.966, 20.171], [8.94, 6.72, 21.83], [7.202, 9.561, 23.851], [5.442, 10.054, 18.322], [0.762, 5.068, 16.834], [0.202, 7.76, 20.17], [1.947, 5.472, 23.418], [5.385, 7.586, 18.354], [7.193, 2.878, 22.343], [0.215, 2.767, 20.24], [5.54, 1.152, 19.678], [8.945, 5.472, 23.42], [8.715, 5.168, 16.086], [7.466, 0.076, 19.544], [5.451, 0.21, 23.435], [1.952, 1.467, 21.854], [0.272, 3.691, 18.31], [8.948, 9.249, 22.028], [1.951, 0.21, 23.432], [5.69, 5.044, 17.862], [1.881, 1.309, 19.79], [3.684, 8.975, 18.288], [4.623, 6.656, 15.751], [9.069, 6.058, 10.325], [5.357, 2.287, 18.095], [9.093, 1.79, 14.588], [10.266, 2.202, 12.18], [3.1, 5.284, 9.966], [1.391, 6.093, 14.659], [0.046, 9.93, 16.754], [10.245, 5.11, 15.116], [0.029, 3.486, 14.737], [7.911, 1.463, 11.176], [4.682, 5.549, 11.872], [2.725, 5.968, 12.943], [7.392, 3.723, 18.174], [2.068, 9.011, 10.697], [6.018, 4.059, 12.789], [8.107, 7.0, 17.909], [6.56, 8.289, 16.239]]}, "structure_after_r2SCAN": {"cell_angstrom": [10.5, 10.5, 29.0], "elements": "Si O Si Si Si O O Si O O Si O O O O O Si O Si O O O O Si O Si Si O O O O Si O O O Si Si Si O O O Si Si Si Si O Si O O O O O O Si O O Si O O O O O O O O O Si O O Si O O Hf Hf O O O O Hf O Hf O O O O O O O Hf O O O O Hf Hf O O O Hf Hf O O Hf Hf O O O Hf O O O O O O O Hf Hf O Hf O O O O O O O O Hf O Hf O Hf Hf O O Hf O Hf O Hf O Hf Hf O Ag O Ag O Ag O Mo Mo O O O Ag Ag O Ag O O", "tags": "00010100000110000111010101100011010000111011011010101100001101001110101121222121112211121121222212212221221122112221221111221112121121122122111111111111111111111", "positions_angstrom": [[4.517, 4.554, 6.129], [3.075, 4.313, 6.823], [4.161, 9.939, 6.146], [7.757, -0.064, 12.03], [8.043, 7.101, 6.212], [4.161, 0.386, 10.171], [4.951, 3.144, 5.473], [3.866, 0.668, 8.627], [1.1, 3.578, 8.489], [8.564, 9.489, 8.578], [5.426, 1.963, 6.49], [10.265, 0.028, 10.579], [8.098, 3.36, 12.808], [9.339, 2.092, 8.217], [1.422, 2.11, 6.382], [8.844, 5.83, 5.615], [1.598, 0.598, 6.963], [3.743, 9.855, 12.544], [3.012, 10.318, 11.196], [8.091, 9.192, 11.041], [9.036, 8.365, 6.274], [7.372, 6.421, 11.911], [6.899, 2.22, 7.055], [9.99, 9.067, 13.584], [2.257, 0.732, 8.441], [5.875, 6.555, 11.262], [9.327, 9.31, 10.009], [7.51, 6.721, 7.71], [4.508, 1.939, 7.844], [8.569, 0.456, 6.321], [1.701, 6.452, 10.922], [1.03, 7.92, 11.025], [5.689, 4.797, 7.236], [7.037, 5.965, 14.494], [2.621, 10.382, 5.927], [6.006, 6.187, 8.008], [9.541, 4.578, 6.331], [8.461, 1.982, 6.836], [5.362, 8.098, 11.34], [5.81, 6.13, 9.622], [10.313, 8.031, 9.918], [9.264, 9.726, 7.11], [8.074, 6.551, 13.418], [5.138, 8.006, 15.497], [1.624, 3.633, 6.936], [9.45, 5.612, 13.531], [0.533, 0.719, 11.876], [5.227, 0.574, 5.675], [6.249, 10.32, 12.542], [0.638, 4.596, 6.072], [8.632, 8.015, 13.709], [5.017, 7.252, 7.288], [0.653, 10.296, 13.173], [5.173, 9.129, 12.59], [9.304, 4.631, 7.965], [4.519, 5.859, 5.138], [5.155, 7.275, 5.661], [0.322, 10.137, 7.155], [8.783, 10.349, 13.282], [0.288, 0.947, 16.355], [6.736, 7.377, 5.277], [10.479, 8.977, 15.188], [4.384, 8.617, 5.24], [4.37, 9.854, 7.786], [9.007, 9.4, 17.458], [9.41, 3.533, 10.351], [8.843, 2.602, 11.657], [8.979, 3.137, 5.814], [5.278, 8.262, 13.918], [10.008, 3.449, 8.85], [2.04, 1.08, 11.412], [0.294, 8.046, 12.47], [3.785, 2.498, 22.262], [1.928, 6.255, 19.684], [9.028, 1.087, 21.777], [3.787, 1.125, 23.736], [2.038, 3.616, 21.96], [0.262, 0.107, 19.016], [0.286, 2.501, 22.258], [7.348, 5.016, 19.919], [5.53, 5.888, 19.673], [2.125, 2.408, 18.204], [5.534, 1.087, 21.776], [3.783, 6.385, 23.707], [3.438, 3.978, 16.461], [7.245, 2.129, 20.164], [4.027, 8.86, 16.23], [2.04, 8.872, 21.948], [2.779, 5.718, 16.142], [3.71, 4.875, 19.54], [7.286, 3.946, 23.781], [0.222, 4.977, 19.336], [3.782, 3.943, 23.782], [0.288, 7.755, 22.228], [5.534, 5.094, 23.346], [9.034, 3.612, 21.966], [3.422, -0.315, 19.484], [3.791, 9.181, 23.766], [9.038, -0.169, 23.354], [9.017, 1.076, 19.663], [5.533, 3.613, 21.97], [0.288, 3.946, 23.775], [7.288, 7.752, 22.232], [4.064, 3.318, 18.227], [0.285, 6.385, 23.7], [5.531, 6.34, 21.754], [3.856, 2.172, 20.121], [7.236, 8.628, 18.27], [5.543, 8.87, 21.951], [2.038, 6.345, 21.75], [9.215, 2.297, 18.022], [2.536, 6.775, 17.815], [7.283, 1.127, 23.738], [0.29, 9.183, 23.766], [0.287, 1.126, 23.727], [8.922, 6.153, 19.67], [3.79, 7.753, 22.23], [7.283, 6.386, 23.709], [6.826, 5.977, 16.517], [3.655, 7.481, 20.08], [1.749, 9.228, 17.474], [7.406, 7.621, 20.096], [9.03, 6.342, 21.751], [7.292, 9.182, 23.772], [5.519, 9.689, 18.339], [0.836, 4.738, 16.755], [0.304, 7.401, 20.091], [2.037, 5.094, 23.339], [5.525, 7.205, 18.219], [7.283, 2.499, 22.263], [0.292, 2.361, 20.157], [5.622, 0.808, 19.615], [9.035, 5.093, 23.341], [8.772, 4.897, 15.999], [7.559, -0.256, 19.513], [5.54, -0.169, 23.355], [2.041, 1.089, 21.775], [0.36, 3.336, 18.2], [9.038, 8.87, 21.949], [2.041, -0.169, 23.352], [5.74, 4.702, 17.773], [1.997, 1.001, 19.695], [3.755, 8.631, 18.237], [4.698, 6.414, 15.691], [10.515, 5.165, 11.645], [5.404, 1.902, 18.009], [9.143, 1.552, 14.732], [10.3, 2.112, 12.178], [3.395, 5.833, 9.748], [1.462, 5.872, 14.607], [0.188, 9.807, 16.876], [10.31, 4.872, 15.087], [0.07, 3.276, 14.597], [7.944, 1.323, 11.185], [4.787, 5.561, 11.922], [2.929, 5.912, 13.015], [7.393, 3.338, 17.9], [2.18, 9.029, 10.667], [6.097, 3.989, 12.712], [8.22, 6.716, 17.832], [6.636, 8.07, 16.175]]}, "run_times": ["melt and quench of 2 cells with the learned potential PET-MAD, 64 runs (161 atoms): 1,907 to 6,423 s each on 4 vCPUs (AMD EPYC, Intel Xeon).", "r²SCAN relaxation, 124 runs (161 atoms): 119 to 1,151 s each on 16 vCPUs (AMD EPYC, Intel Xeon).", "HSE06 single point, 4 runs (161 atoms): 482 to 932 s each on 16 vCPUs (AMD EPYC, Intel Xeon)."]}